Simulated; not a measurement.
{"formula": "CaAgIn4", "space_group": "Cmcm", "property": "plasma frequency and Fermi velocity", "method": {"name": "r²SCAN", "program": "The DFT code and BoltzTraP2 26.3.1", "known_error": "In our tests on 28 metals, its plasma frequencies missed the measured ones by 13% in the median and were mostly too high, most of all in the magnets Fe and FeSn, at 1.7 and 2.6 times the measured."}, "notes": ["BoltzTraP2 interpolated the bands from 847 irreducible k-points. The sums over the Fermi surface are at 300 K, without spin–orbit coupling. The plasma frequency is Drude's, unscreened. All electrons are taken to have one mean free path λ, which isn't calculated. Correlations that make electrons heavier are left out."], "values": {"plasma_frequency_eV": 4.48, "rms_fermi_velocity_1e5_m_per_s": 8.29, "resistivity_times_mean_free_path_1e-16_ohm_m2": 22.1, "lowest_plasma_frequency_eV": 3.66, "highest_plasma_frequency_eV": 5.24, "resistivity_times_mean_free_path_along_best_axis_1e-16_ohm_m2": 17.4, "resistivity_times_mean_free_path_along_worst_axis_1e-16_ohm_m2": 30.3}, "structure": {"cell": {"a": 4.58, "b": 17, "c": 7.633}, "sites": [["Ca", "4c", 0, 0.3732, 0.25], ["Ag", "4c", 0, 0.7271, 0.25], ["In", "4a", 0, 0, 0], ["In", "4c", 0, 0.5615, 0.25], ["In", "8f", 0, 0.1776, 0.0499]], "relaxed_in": "r²SCAN", "starting_structure": "a calculated one from the Alexandria database"}, "ground_state": {"method": "r²SCAN", "program": "dft", "energy_above_hull_meV_per_atom": 16, "magnetic_order": "none"}, "notes_on_the_results": {"notes": ["The plasma frequency is 5.24 eV along a, 4.39 along b and 3.66 along c, with a root mean square of 4.48. On their own k-mesh, these sums have 0.28 states per eV and atom at the Fermi level.", "The resistivity times λ is 17.4 × 10⁻¹⁶ Ω m² along a, 22.1 along b and 30.3 along c, with a harmonic mean of 22.1."]}, "run_times": {"this_property": ["r²SCAN single point with band energies, 7 runs (12 atoms, 160 k-points): from 9 s (bands at 56 k-points) to 36 s (bands at 847 k-points) on 16 vCPUs (AMD EPYC), summing to 2.6 min.", "BoltzTraP2, band interpolation and Boltzmann transport, 4 runs (12 atoms, 7 bands): from 7 s (56 irreducible k-points) to 9 s (847 irreducible k-points) on 4 vCPUs (AMD EPYC), summing to 33 s.", "Together these used 45 vCPU-minutes."]}}